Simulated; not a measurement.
{"formula": "Sr6HoSc(BO3)6", "space_group": "R-3", "property": "relaxed structure and formation energy", "method": {"name": "r²SCAN", "program": "our DFT code", "known_error": "On compounds of trivalent lanthanides with 4f in the core in our tests, it missed measured volumes by 1.5% and five formation enthalpies by 0.1 eV per atom on average. Its competing phases and elements may have used any of our builds. Put on one zero, their energies agreed within 0.13 meV per atom in nine of ten, but about one magnetic run in fifty ended in another state."}, "notes": ["A learned potential took the relaxation's first steps, and DFT finished it. No distortion of lower symmetry was looked for, except any that an order of spins or orbitals brings, so the crystal may be unstable against one.", "The hull is built from a list of measured and predicted phases of these elements, in the same method. Most of those were relaxed by a learned potential and then loosely by DFT, which in a few left the potential's cell as it was.", "A label such as O1 counts that element's sites, in the structure's order.", "Our list of phases has no other structure of this formula, so none was compared.", "Ho is calculated as trivalent, with its 4f electrons held in the core, so their moment and levels are left out. Its PAW file is pslibrary's, regenerated with an added f projector that was set by agreement with VASP.", "Holding 4f in the core leaves false steps in formation energy from one lanthanide to the next. In our tests against measurement, and relative to La₂O₃, the sesquioxides in plain r²SCAN are bound too weakly by 0.4 eV for each Pr, 0.25 for Nd and 0.1 for Sm, and too strongly by up to 0.1 for Tb to Er and 0.2 for Tm. Gd's and Lu's, with 4f in the valence, are 0.15 and 0.2 too weak on that scale. The steps are smaller in alloys. The energy above the hull mostly cancels these steps. A frozen 4f shell overstates the lanthanides' contraction. In our r²SCAN tests against measured cells, insulators' volumes were typically 2% too large with Pr or Nd and 1 to 2% too small with Dy to Tm, against 0.5% too large with Y, La or Lu.", "The gap in r²SCAN is usually too narrow, but the 4f levels that are left out, above all Pr's and Tb's, can really lie inside a wide gap, and make the real one narrower still."], "values": {"formation_energy_eV_per_atom": -3.196, "energy_above_hull_meV_per_atom": 0, "band_gap_eV": 5.27, "gap_is_direct": false, "least_direct_gap_eV": 5.32, "density_g_per_cm3": 4.51, "volume_Å3_per_atom": 12.51, "magnetic_order_without_4f_moments": "none", "dimensions_of_bonding": 3, "is_polar": false, "nearest_neighbours_Å": {"B–O": 1.36, "Sc–O": 2.09, "Ho–O": 2.26, "Sr–O": 2.52}, "neighbours": {"Sr": "9 O at 2.52 to 2.94 Å", "Ho": "6 O at 2.26 Å [HoO₆ octahedron]", "Sc": "6 O at 2.09 Å [ScO₆ octahedron, angles 85 to 95°]", "B": "3 O (1 at 1.36 and 2 at 1.39 Å)", "O1": "1 B at 1.36 Å and 4 Sr at 2.53 to 2.94 Å", "O2": "1 B at 1.39 Å, 1 Ho at 2.26 Å and 2 Sr at 2.52 and 2.69 Å", "O3": "1 B at 1.39 Å, 1 Sc at 2.09 Å (B–O–Sc 136°) and 3 Sr (1 at 2.71, 1 at 2.77 and 1 at 2.78 Å)"}, "shortest_distances_of_other_pairs_Å": {"Sr–B": 2.93, "Sr–Sc": 3.41, "Sr–Sr": 3.86}, "lowest_mixture_of_other_formulas": [{"formula": "Sr3Sc(BO3)3", "space_group": "R-3", "share_of_atoms": 0.5, "formation_energy_eV_per_atom": -3.181, "structure_is_from": "the Materials Project"}, {"formula": "Sr3(BO3)2", "space_group": "R-3c", "share_of_atoms": 0.344, "formation_energy_eV_per_atom": -3.097, "structure_is_from": "the Materials Project"}, {"formula": "HoBO3", "space_group": "Cmcm", "share_of_atoms": 0.156, "formation_energy_eV_per_atom": -3.413, "structure_is_from": "the Materials Project"}], "energy_above_that_mixture_meV_per_atom": -8}, "structure": {"cell": {"a": 12.239, "c": 9.258}, "sites": [["Sr", "18f", 0.0425, 0.4698, 0.3092], ["Ho", "3a", 0, 0, 0], ["Sc", "3b", 0, 0, 0.5], ["B", "18f", 0.0574, 0.1965, 0.2379], ["O", "18f", 0.003, 0.2631, 0.1893], ["O", "18f", 0.0375, 0.8744, 0.1462], ["O", "18f", 0.0499, 0.164, 0.3825]], "relaxed_in": "r²SCAN", "before_relaxation": {"source": "a calculated one from the Open Quantum Materials Database", "space_group": "R-3", "cell": {"a": 12.193, "c": 9.248}, "sites": [["Sr", "18f", 0.0423, 0.4694, 0.3092], ["Ho", "3a", 0, 0, 0], ["Sc", "3b", 0, 0, 0.5], ["B", "18f", 0.057, 0.197, 0.238], ["O", "18f", 0.0011, 0.2631, 0.189], ["O", "18f", 0.0374, 0.874, 0.1462], ["O", "18f", 0.0506, 0.1657, 0.3838]]}}, "notes_on_the_results": {"notes": ["Through its 9 O, Sr shares faces with 2 Sr and 1 Sc, edges with 5 Sr and 3 B, and corners with 4 Sr, 2 Ho and 3 B. Through its 6 O, Ho shares corners with 12 Sr and 6 B. Through its 6 O, Sc shares faces with 6 Sr, and corners with 6 B. Through its 3 O, B shares edges with 3 Sr, and corners with 3 Sr, 1 Ho and 1 Sc.", "The formation energy is relative to fcc Sr (ferromagnetic in r²SCAN, unlike the real metal; the moments lower that metal by about 8 meV per Sr atom), hcp Ho (taken without spin, though weak 5d moments would lower that metal by about 20 meV per atom in r²SCAN with 4f frozen), hcp Sc (ferromagnetic in r²SCAN, unlike the real metal; the moments lower that metal by about 40 meV per Sc atom), α-rhombohedral B and O₂ molecules.", "No moments survive from a start with parallel spins.", "The band gap is indirect, from a point near k = (0.67, −0.56, 0.17) to Γ. The least direct gap lies at Γ. Here k is in the reciprocal axes of the conventional cell."]}, "run_times": {"relaxation_and_ground_state": ["The learned potential PET-OMat, first guess at the structure, which DFT may not use (32 atoms): 14 s on 4 vCPUs (AMD EPYC).", "Our DFT code, r²SCAN single point, 2 runs (32 atoms): 9 s (3×3×3 k-mesh, spin-polarised) and 9 s (100 k-points) on 16 vCPUs (AMD EPYC).", "Our DFT code, r²SCAN relaxation (32 atoms, 3×3×3 k-mesh, 6 steps): 9 s on 16 vCPUs (AMD EPYC).", "Our DFT code, r²SCAN single point with band energies, 2 runs (32 atoms, 3×3×3 k-mesh): 10 s (bands at 22 k-points) and 14 s (bands at 51 k-points) on 16 vCPUs (AMD EPYC).", "Together these used 15 vCPU-minutes."]}}